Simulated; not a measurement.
{"formula": "NdGdZn2As2O2", "space_group": "P4mm", "property": "band gap", "method": {"name": "HSE06, without phonons or spin–orbit coupling", "program": "our DFT code", "known_error": "In our tests on six semiconductors with 4f electrons in the core, HSE06's gap was narrower than the measured one, mostly an edge of absorption, by 0.35 eV on average and by up to 0.6."}, "notes": ["Whether the gap is direct is judged in the zone of the magnetic cell, which is twice as large as the crystal's primitive cell and folds its bands.", "Real 4f levels can lie within the gap, and absorb light below it.", "HSE06 with spin–orbit coupling isn't set up here for magnets.", "The remaining notes are on the crystal's structure and ground state.", "Nd is calculated as trivalent, with its 4f electrons held in the core, so their moment and levels are left out. Its PAW file is pslibrary's, regenerated with an added f projector that was set by agreement with VASP.", "r²SCAN can choose the wrong magnetic order, or give one to a crystal that really has none."], "structure": {"cell": {"a": 4.003, "c": 8.984}, "sites": [["Nd", "1a", 0, 0, 0], ["Gd", "1b", 0.5, 0.5, 0.2568], ["Zn", "2c", 0.5, 0, 0.6297], ["As", "1a", 0, 0, 0.4555], ["As", "1b", 0.5, 0.5, 0.8061], ["O", "2c", 0.5, 0, 0.1355]], "relaxed_in": "r²SCAN", "starting_structure": "a calculated one from the Open Quantum Materials Database"}, "values": {"band_gap_eV": 1.72, "gap_type": "direct", "least_direct_gap_eV": 1.72, "band_gap_with_spin_orbit_eV": null}, "ground_state": {"method": "r²SCAN", "program": "our DFT code", "energy_above_hull_meV_per_atom": 1, "band_gap_eV": 1.3, "magnetic_order_without_the_4f_moments_of_Nd": "antiferromagnetic"}, "run_times": {"this_property": ["Our DFT code, HSE06 single point, 2 runs (16 atoms, 32 k-points, spin-polarised): 3.2 to 3.3 min each on 16 vCPUs (Intel Xeon).", "Our DFT code, PBEsol+U single point (16 atoms, 8 k-points, spin-polarised): 18 s on 4 vCPUs (Intel Xeon).", "Together these used 1.8 vCPU-hours."]}}